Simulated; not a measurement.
{"formula": "CuICl", "space_group": "P-1", "property": "refractive index and optical absorption", "method": {"name": "r²SCAN+rVV10 by independent particles, moved to HSE06's gap, without excitons, local fields, phonons or spin–orbit coupling", "program": "dft", "known_error": "We have no test on magnets, and in our tests on 54 other crystals with direct gaps over 1.2 eV, it missed the refractive index measured below the gap by 3% on average."}, "notes": ["Spin–orbit coupling, which is left out, narrows the band gap by an estimated 0.14 eV, and may move the onsets by as much.", "The onsets share the error of HSE06's gap. In our tests on 44 magnetic insulators of 3d metals, HSE06 missed the measured gap, mostly an edge of absorption, by 0.7 eV on average, and was usually too wide.", "The remaining notes are on the crystal's structure and ground state.", "r²SCAN binds monovalent Cu in halides too weakly against divalent Cu and the metal, by 0.3 to 0.5 eV for each Cu atom in our tests against measurement. So it makes the real CuCl, CuBr and CuI unstable, and halides with less Cu too stable.", "Without a U, the gap in r²SCAN+rVV10 of a compound with moments on an open d shell can be several times too narrow.", "With spin–orbit coupling a gap in r²SCAN+rVV10 is usually too narrow, so it needn't be nearer the real one than the gap without.", "r²SCAN+rVV10 can choose the wrong magnetic order, or give one to a crystal that really has none."], "caution": "Some of these results are doubtful; see the notes after them.", "structure": {"cell": {"a": 4.114, "b": 6.321, "c": 7.613, "alpha": 56.02, "beta": 76.59, "gamma": 81.85}, "sites": [["Cu", "2i", 0.225, 0.2579, 0.0041], ["I", "2i", 0.4122, 0.1089, 0.7407], ["Cl", "2i", 0.1069, 0.4206, 0.2158]], "relaxed_in": "r²SCAN+rVV10", "starting_structure": "a calculated one from the Alexandria database"}, "values": {"refractive_index_at_long_wavelengths": 2.51, "electronic_permittivity": 6.5, "refractive_index_at_589_nm": 4.56, "refractive_index_at_589_nm_by_polarisation": {"at 39° from a": 2.24, "at 8° from c": 4.36, "at 44° from b": 7.08}, "birefringence_at_long_wavelengths": 1.076, "birefringence_at_589_nm": 4.846, "abbe_number": null, "onset_of_direct_absorption_at_1_per_μm_eV": 1.81, "onset_above_band_gap_eV": 0.07, "onset_of_direct_absorption_at_10_per_μm_eV": 1.91, "direct_absorption_at_589_nm_per_μm": 32, "efficiency_of_an_ideal_solar_cell_0.5_μm_thick_by_direct_absorption_percent": 25.6}, "ground_state": {"method": "r²SCAN+rVV10", "program": "dft", "energy_above_hull_meV_per_atom": 14, "magnetic_order": "antiferromagnetic"}, "notes_on_the_results": {"notes": ["Every transition is moved up by 1.13 eV, which makes the least direct gap 1.81 eV, as in HSE06. The band gap in HSE06 is 1.74 eV, and without phonons nothing is absorbed between the two.", "The transition across r²SCAN+rVV10's least direct gap is weak: its Kane energy 2|p|²/m is 0.07 eV, as a mean over polarisations. No transition at that point up to 3.0 eV higher has a mean Kane energy of 1 eV.", "Some polarisation reaches 1 per μm at 1.81 eV, and at 1.94 eV all of them do, a spread of 0.13 eV. The first polarisation lies at 29° from c and the last at 38° from a, 89° apart.", "Up to 9 eV, the mean ε₂, smoothed by 0.1 eV, has peaks of 15 at 2.2 eV, 5.4 at 3.4 eV, 1.5 at 5.2 eV and 6.5 at 8.0 eV.", "Light of 589 nm lies above the direct gap, so the index there is the real part of a complex one, which we haven't tested and which can change fast with the wavelength. The mean index doesn't rise from 656 nm to 486, where it is 3.55 and 1.70, so it has no Abbe number.", "The mean indices, the absorption, its onsets and the efficiency are from n and k averaged over the three principal polarisations, whose permittivities are the eigenvalues of the complex tensor. The electronic permittivity is the mean of those eigenvalues in the static limit, and so needn't be the mean index squared. At 589 nm the three polarisations have indices of 2.24, 4.36 and 7.08, and coefficients 4πk/λ of 5.1, 23 and 68 per μm. The onsets that are given for single polarisations are for linear ones, which needn't be these. Where the polarisations differ much, a real film or powder can be far from their mean, depending on its grains' size and orientation.", "Sunlight (AM1.5G) offers 21.5 mA/cm² above the band gap of 1.74 eV, of which a film 500 nm thick on a mirror, with no reflection at its front, absorbs 19.3 by direct transitions. With only the radiative loss of a perfect absorber with that gap, a film's efficiency would be 25.6%. That is as uncertain as the absorption near the edge.", "The shift exceeds the gap that it corrects, so the strength of the absorption near the edge is uncertain. Where that absorption is strong, the index is uncertain too, even at long wavelengths. In a magnet one shift for all transitions is crude, and those within an ion's own shell, which colour many such crystals, are missing. Local fields would lower the index and the absorption most for light polarised perpendicular to its layers. In our tests on four layered semiconductors, that index less the one within the layers was 0.2 to 0.6 too high, so a large birefringence may be half the real one, and a small one many times too small or of the wrong sign. If p, d or f levels of I form a band edge, spin–orbit coupling mixes them, which can brighten a weak or forbidden transition, though not one that parity forbids, and can shrink the spread between polarisations.", "The remaining notes are on the crystal's structure and ground state.", "The crystal's relaxation moved far from the starting structure.", "A non-collinear magnetic order, of which none was calculated, is likely to be lower."]}, "run_times": {"this_property": ["HSE06 single point with band energies (12 atoms, 30 k-points, bands at 13 k-points, spin-polarised): 83 s on 16 vCPUs (Intel Xeon).", "r²SCAN+rVV10 single point with independent-particle optics (12 atoms, 162 k-points, 144 bands, k·p interpolation between the k-points, spin-polarised): 1.9 min on 16 vCPUs (Intel Xeon).", "r²SCAN+rVV10 single point with independent-particle optics (12 atoms, 162 k-points, 1 k-point for the optics, 19 empty bands, spin-polarised): 82 s on 16 vCPUs (Intel Xeon).", "Together these used 74 vCPU-minutes."]}}